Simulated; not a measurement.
{"formula": "Zr5Sb3As", "space_group": "P6_3/mcm", "property": "phonon-limited electrical resistivity", "method": {"name": "Harmonic phonons and their coupling to the electrons by linear response in r²SCAN, without spin–orbit coupling, and then the Boltzmann equation, whose result our own script scales to the converged plasma energy", "program": "dft", "known_error": "In our tests it gave 0.35 to 1.6 times the measured resistivities of 37 compounds, and typically 0.85 times."}, "notes": ["The mesh of phonons stands for a supercell 12 Å wide. The electrons' smearing of 0.4 eV, with which the phonons were calculated, can hide a weak charge-density wave. For the sums over the Fermi surface, the phonons and their coupling were interpolated onto a much denser mesh.", "The resistivity that is given without an axis is the inverse of the conductivity's mean over directions, the mean free path is a mean too, and the plasma energy a root mean square.", "In our tests on 20 superconductors, λ in r²SCAN was typically 1.5 times the value inferred from experiment."], "caution": "Some of these results are doubtful; see the notes after them.", "structure": {"cell": {"a": 8.629, "c": 5.95}, "sites": [["Zr", "4d", "1/3", "2/3", 0], ["Zr", "6g", 0.2625, 0, 0.25], ["Sb", "6g", 0.6043, 0, 0.25], ["As", "2b", 0, 0, 0]], "relaxed_in": "r²SCAN", "starting_structure": "a calculated one from the Materials Project"}, "values": {"resistivity_300K_microohm_cm": 76, "resistivity_by_axis_300K_microohm_cm": {"a": 96, "c": 54}, "resistivity_rise_300K_percent_per_K": 0.36, "resistivity_77K_microohm_cm": 13, "resistivity_of_8nm_wire_along_best_of_three_axes_300K_microohm_cm": 66, "current_weighted_mean_free_path_300K_nm": 2.7, "drude_lifetime_300K_fs": 6.1, "electronic_thermal_conductivity_by_wiedemann_franz_300K_W_per_m_K": 9.7, "plasma_energy_eV": 3.2, "plasma_energy_by_axis_eV": {"a": 2.9, "c": 3.8}, "root_mean_square_fermi_speed_1e6_m_per_s": 0.35, "states_of_both_spins_at_fermi_level_per_eV_per_atom": 0.71, "electron_phonon_coupling_lambda": 0.75, "transport_electron_phonon_coupling": 0.76, "phonon_energy_below_which_half_of_the_transport_coupling_lies_meV": 15, "phonon_energy_below_which_half_of_the_resistivity_at_77K_lies_meV": 13}, "ground_state": {"method": "r²SCAN", "program": "dft", "energy_above_hull_meV_per_atom": 23, "magnetic_order": "none"}, "notes_on_the_results": {"notes": ["The density of states is averaged over much less than 0.1 eV, and a mean over that range differs from it.", "In μΩ cm, the resistivity is 1207 times the transport coupling, λ_tr, over the square of the plasma energy in eV, times 0.96 for how fully 300 K excites the phonons, and times 0.91 for the rest: the current favours the states that scatter least, and the bands change within kT of the Fermi level. The rise with temperature and the value at 77 K are by Ziman's formula, which at 77 K lay 10 to 80% above the full Boltzmann equation in our tests.", "The mean free path is so short that a real crystal's resistivity would begin to saturate, below the value given. The wire is a square one along c, the best of three directions at right angles, whose walls scatter every electron diffusely. Wires in other directions may differ: in our two tests on cubic metals, they gave up to 7% more in NiAl, and about twice as much in ReO₃.", "The mean free path isn't scaled to the converged plasma energy, and its convergence with the mesh for the Fermi surface wasn't checked. With an eighth of the points on the mesh for the Fermi surface, the resistivity comes out within 1%, and the wire's differs by 1%. The full mesh's density of states is within 3% of the converged one. The phonons' own mesh wasn't refined.", "The Fermi level lies on a narrow peak, where the density of states is 27% above its mean over about 0.2 eV either way. The smeared phonons don't feel that peak, and scattering would wash it out, so λ may be too high."]}, "run_times": {"this_property": ["r²SCAN single point (18 atoms, 36 k-points): 14 s on 4 vCPUs (AMD EPYC).", "r²SCAN single point (18 atoms, 324 k-points): 11 s on 16 vCPUs (AMD EPYC).", "r²SCAN relaxation (18 atoms, 175 k-points, 5 steps): 17 s on 16 vCPUs (AMD EPYC).", "r²SCAN DFPT electron–phonon coupling with its ground state, Boltzmann resistivity and Eliashberg equations (18 atoms, 6×6×6 k-mesh, 2×2×2 q-mesh, 14×14×14 fine k- and q-mesh): 17 min on 60 vCPUs (AMD EPYC).", "Together these used 17 vCPU-hours."]}}